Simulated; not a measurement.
{"formula": "Al2O3", "crystal": "Al2O3", "space_group": "R-3c", "property": "how much a point defect lowers the lattice thermal conductivity", "of": {"defect": "a vacancy on O's site", "site": "18e (0.3063, 0, 0.25)", "charge": 2, "unpaired_electrons": 0, "masses_amu": {"O": 16.0}, "1e20_per_cm3_as_percent_of_the_atoms": 0.085}, "series": ["Defects on O's site in Al2O3, at a charge of +2, as scatterers of heat", "A vacancy on O's site in Al2O3, at each charge, as a scatterer of heat", "A vacancy on O's site in different crystals, at a charge of +2, as a scatterer of heat"], "method": {"programs": "VASP 6.6.1 for the forces, phono3py 4.13 for three-phonon scattering and the Boltzmann equation, FourPhonon 1.3 for four-phonon scattering, and our own scripts for the sum over the three lowest branches, isotope scattering (by Tamura's formula), relaxations, force constants and T-matrix", "steps": ["The defect was relaxed in r²SCAN from only 3 starting structures, which ended within 0.01 eV of each other, and the lowest was kept, so a lower structure may have been missed. Its charge and spin were chosen to give a closed shell, and we haven't checked that this charge is the stable one at any Fermi level.", "It was relaxed in r²SCAN in supercells of 80 and 160 sites, and from r²SCAN's structure in HSE06 and in PBEsol in 80, each at that method's own lattice constants, in a uniform background charge. Its distances and stretching constants are given for the large supercell in r²SCAN, and for the small one in the other two.", "In each of those, force constants were calculated for the first neighbours of the vacant site, and for any far-moved or spin-bearing atoms and their neighbours, by moves of ±0.02 Å, with symmetry used for equivalent atoms. In r²SCAN's small supercell that was done for the nearest 16 atoms, out to about the second neighbours, and every method takes the outer ones' part from there. HSE06 and PBEsol take the change from the small supercell to the large one from r²SCAN. Further out, to about 8 Å, the change in the force constants comes from the defect's strain and the pure crystal's third-order constants.", "Each phonon's rate of scattering is the T-matrix's, which holds to all orders for one defect in an endless crystal (after Mingo and others, 2010). It's averaged over the defect's orientations, multiplied by the concentration, and added to the phonon's other rates. A rate that is given for a frequency is a weighted mean over the phonons within about 12% of it, each scaled to it as the fourth power (or within about 20% and as the square, for the pure crystal's). So near a sharp resonance it can be far from the rate at that very frequency. Mass and bonds interfere, so their separate parts don't add up to the whole. A resonance here is a frequency at which one scattering channel's phase shift rises through an odd multiple of π/2, where that channel scatters as strongly as it can. It may be sharp or very broad, and is counted only if the shift goes on by at least 0.1π before it falls back. The shifts are found with the crystal's spectrum smoothed over about 0.2% of its highest frequency, so a resonance that needs a sharper feature of that spectrum, such as a flat band's edge, isn't counted. In 200 tests on coarser grids of frequencies and wavevectors, 96% gave the same result within 3%. In the others the lowest resonance moved by up to 60%, or was found on only one grid.", "The pure crystal was relaxed in each method, at 0 K and with no thermal expansion. HSE06's was relaxed in r²SCAN with the hybrid's change in the forces and stress added, as found in a supercell of 80 atoms.", "Its harmonic force constants come from moving each atom by ±0.02 Å, in r²SCAN in a supercell of 160 atoms. HSE06's and PBEsol's are those, plus the method's own difference from r²SCAN in 80 atoms. Each supercell has one k-point, away from Γ, and a cutoff of 420 eV. The dipoles' long-range part has VASP's Born charges in PBEsol, and the electronic permittivity in r²SCAN from our DFT code. It's multiplied by 1.01 in HSE06 and 0.92 in PBEsol, as fitted to their distant force constants.", "Its third- and fourth-order constants were fitted to the forces in small, randomly shaken supercells, in r²SCAN and in PBEsol. HSE06 has no fit of its own. It takes r²SCAN's, with the third order multiplied by 0.99, the ratio of the two methods' cubic forces in one shaken supercell.", "The conductivity is the lattice's alone, with three-phonon, four-phonon and natural isotope scattering, and is a mean over directions unless one is named. Relaxation times were summed over a mesh of 2,535 wavevectors, except in the three lowest branches, which our own script summed over 6,000 distinct ones that crowd towards Γ. There the three- and four-phonon rates are interpolated, with the three-phonon ones near Γ calculated on meshes two and four times as fine. For longer waves than were calculated, both are taken to fall as the square of the frequency. What the full solution of the Boltzmann equation adds to the relaxation times' result was taken from a mesh of 441 wavevectors, and the tunnelling between branches was added."], "known_error": "This method missed our pass mark against measurements at 300 K. For 11 impurities that give few free carriers, r²SCAN's added thermal resistivity is typically off by a factor of 1.6, either way, where the mark was 1.5. The worst three are off by 2.5 to 3, and the conductivity itself typically by 22%. Of 21 pairs of their samples that differ clearly, 15 are in the right order. A twelfth impurity gave no result. No oxide is in that check. It's much worse for dopants that give free carriers. For five in Si, 3C-SiC and GaN, the measured added resistivity is typically four times r²SCAN's, and can be far more, probably because the carriers' own scattering is left out. So these values aren't those of a crystal with that many free carriers. The change in the force constants is cut off beyond the nearest atoms, in every method alike. Against r²SCAN's own forces for a frozen sound wave, on ten dopants, that put the bonds' part of the scattering off by about 10% in the middle of the acoustic band, and by a typical factor of 1.5 (2.7 at worst) at the lowest frequencies tested, either way. Against published calculations of 12 defects, r²SCAN's added resistivity is within 40% for nine. For three shallow dopants it's about two to four times smaller than theirs, which we haven't explained."}, "results": {"r²SCAN": {"mean_conductivity_at_300_K_without_free_carriers_W_per_m_K": {"pure": 38.8, "1e17 per cm³": 38.8, "1e18 per cm³": 38.7, "1e19 per cm³": 38.0, "1e20 per cm³": 32.2, "1e21 per cm³": 17.6}, "defects_per_cm3_that_lower_it_by": {"a tenth": 5.1e+19, "half": 7.5e+20}, "with_1e20_defects_per_cm3": {"fall_at_300_K_percent": 17, "added_thermal_resistivity_at_300_K_m_K_per_kW": 5.3, "other_conductivities_W_per_m_K": {"across c, at 300 K": {"pure": 38.9, "with_defects": 32.5}, "along c, at 300 K": {"pure": 38.7, "with_defects": 31.7}, "at 200 K": {"pure": 76.0, "with_defects": 55.6}, "at 400 K": {"pure": 26.5, "with_defects": 23.3}, "at 600 K": {"pure": 16.7, "with_defects": 15.5}, "with boundaries that limit free paths to 20 nm, at 300 K": {"pure": 13.3, "with_defects": 11.3}, "with boundaries that limit free paths to 100 nm, at 300 K": {"pure": 22.5, "with_defects": 18.3}, "with boundaries that limit free paths to 1000 nm, at 300 K": {"pure": 32.2, "with_defects": 26.1}}, "below_which_half_of_the_heat_is_carried_by_relaxation_times_at_300_K": {"frequency_THz": {"pure": 5.1}, "free_path_nm": {"pure": 53}}, "mean_scattering_rates_of_phonons_at_300_K_per_ns": {"2 THz": {"by_the_defects": 1.0, "in_the_pure_crystal": 33}, "3 THz": {"by_the_defects": 5.3, "in_the_pure_crystal": 75}, "4 THz": {"by_the_defects": 17, "in_the_pure_crystal": 130}, "6 THz": {"by_the_defects": 81, "in_the_pure_crystal": 260}, "8 THz": {"by_the_defects": 120, "in_the_pure_crystal": 360}, "12 THz": {"by_the_defects": 160, "in_the_pure_crystal": 350}}}, "lowest_resonance": {"frequency_THz": 8.9}, "the_neighbours_of_the_empty_site": [{"to": "4 Al", "distance_Å": 2.14}], "O's_neighbours_in_the_pure_crystal": [{"to": "2 Al", "distance_Å": 1.85, "stretching_constant_eV_per_Å2": 6.7}, {"to": "2 Al", "distance_Å": 1.97, "stretching_constant_eV_per_Å2": 1.5}]}, "HSE06": {"mean_conductivity_at_300_K_without_free_carriers_W_per_m_K": {"pure": 36.7, "1e17 per cm³": 36.7, "1e18 per cm³": 36.6, "1e19 per cm³": 35.9, "1e20 per cm³": 30.6, "1e21 per cm³": 16.8}, "defects_per_cm3_that_lower_it_by": {"a tenth": 5.3e+19, "half": 7.8e+20}, "with_1e20_defects_per_cm3": {"fall_at_300_K_percent": 17, "added_thermal_resistivity_at_300_K_m_K_per_kW": 5.4, "other_conductivities_W_per_m_K": {"across c, at 300 K": {"pure": 36.7, "with_defects": 30.8}, "along c, at 300 K": {"pure": 36.6, "with_defects": 30.2}, "at 200 K": {"pure": 71.3, "with_defects": 52.5}, "at 400 K": {"pure": 25.2, "with_defects": 22.2}, "at 600 K": {"pure": 15.9, "with_defects": 14.8}, "with boundaries that limit free paths to 20 nm, at 300 K": {"pure": 12.9, "with_defects": 11.0}, "with boundaries that limit free paths to 100 nm, at 300 K": {"pure": 21.5, "with_defects": 17.6}, "with boundaries that limit free paths to 1000 nm, at 300 K": {"pure": 30.5, "with_defects": 24.9}}, "below_which_half_of_the_heat_is_carried_by_relaxation_times_at_300_K": {"frequency_THz": {"pure": 5.1}, "free_path_nm": {"pure": 51}}, "mean_scattering_rates_of_phonons_at_300_K_per_ns": {"2 THz": {"by_the_defects": 1.1, "in_the_pure_crystal": 35}, "3 THz": {"by_the_defects": 5.8, "in_the_pure_crystal": 80}, "4 THz": {"by_the_defects": 18, "in_the_pure_crystal": 140}, "6 THz": {"by_the_defects": 90, "in_the_pure_crystal": 280}, "8 THz": {"by_the_defects": 130, "in_the_pure_crystal": 380}, "12 THz": {"by_the_defects": 160, "in_the_pure_crystal": 380}}}, "lowest_resonance": {"frequency_THz": 8.8}, "the_neighbours_of_the_empty_site": [{"to": "4 Al", "distance_Å": 2.15}], "O's_neighbours_in_the_pure_crystal": [{"to": "2 Al", "distance_Å": 1.85, "stretching_constant_eV_per_Å2": 6.4}, {"to": "2 Al", "distance_Å": 1.97, "stretching_constant_eV_per_Å2": 1.4}]}, "PBEsol": {"mean_conductivity_at_300_K_without_free_carriers_W_per_m_K": {"pure": 35.9, "1e17 per cm³": 35.9, "1e18 per cm³": 35.8, "1e19 per cm³": 35.1, "1e20 per cm³": 29.7, "1e21 per cm³": 16.0}, "defects_per_cm3_that_lower_it_by": {"a tenth": 5e+19, "half": 7.3e+20}, "with_1e20_defects_per_cm3": {"fall_at_300_K_percent": 17, "added_thermal_resistivity_at_300_K_m_K_per_kW": 5.8, "other_conductivities_W_per_m_K": {"across c, at 300 K": {"pure": 36.1, "with_defects": 30.1}, "along c, at 300 K": {"pure": 35.5, "with_defects": 28.9}, "at 200 K": {"pure": 69.5, "with_defects": 50.5}, "at 400 K": {"pure": 24.7, "with_defects": 21.6}, "at 600 K": {"pure": 15.6, "with_defects": 14.4}, "with boundaries that limit free paths to 20 nm, at 300 K": {"pure": 12.7, "with_defects": 10.8}, "with boundaries that limit free paths to 100 nm, at 300 K": {"pure": 21.2, "with_defects": 17.2}, "with boundaries that limit free paths to 1000 nm, at 300 K": {"pure": 29.9, "with_defects": 24.2}}, "below_which_half_of_the_heat_is_carried_by_relaxation_times_at_300_K": {"frequency_THz": {"pure": 5.0}, "free_path_nm": {"pure": 49}}, "mean_scattering_rates_of_phonons_at_300_K_per_ns": {"2 THz": {"by_the_defects": 1.3, "in_the_pure_crystal": 36}, "3 THz": {"by_the_defects": 6.7, "in_the_pure_crystal": 81}, "4 THz": {"by_the_defects": 21, "in_the_pure_crystal": 140}, "6 THz": {"by_the_defects": 100, "in_the_pure_crystal": 280}, "8 THz": {"by_the_defects": 130, "in_the_pure_crystal": 360}, "12 THz": {"by_the_defects": 160, "in_the_pure_crystal": 380}}}, "lowest_resonance": {"frequency_THz": 8.5}, "the_neighbours_of_the_empty_site": [{"to": "4 Al", "distance_Å": 2.15}], "O's_neighbours_in_the_pure_crystal": [{"to": "2 Al", "distance_Å": 1.86, "stretching_constant_eV_per_Å2": 6.4}, {"to": "2 Al", "distance_Å": 1.97, "stretching_constant_eV_per_Å2": 1.6}]}}, "agreement": "At 300 K, 1e20 of these defects per cm³ lower the mean conductivity by 17% in r²SCAN, 17% in HSE06 and 17% in PBEsol. So the methods agree closely on the added resistivity, whose largest value is 1.10 times the smallest. The lowest resonance is at 8.9 THz in r²SCAN, 8.8 THz in HSE06 and 8.5 THz in PBEsol.", "structure": {"host": {"cell_in_Å": {"r²SCAN": {"a": 4.754, "c": 12.98}, "HSE06": {"a": 4.751, "c": 12.973}, "PBEsol": {"a": 4.773, "c": 13.008}}, "sites_in_r²SCAN": [["Al", "12c", 0.0, 0.0, 0.1482], ["O", "18e", 0.3063, 0.0, 0.25]], "starting_structure": "a measured one from the Crystallography Open Database"}, "nearby_atoms_in_r²SCAN_in_Å_from_the_empty_site_with_x_along_a_and_y_in_the_plane_of_a_and_b": [["Al", 1.06, 1.56, -1.0], ["Al", 1.06, -1.56, 1.0], ["Al", -1.59, 0.01, -1.44], ["Al", -1.59, -0.01, 1.44], ["O", -2.09, 1.2, -0.01], ["O", -2.09, -1.2, 0.01], ["O", -0.51, 1.35, -2.11], ["O", -0.51, -1.35, 2.11], ["O", -0.69, -1.43, -2.1], ["O", -0.69, 1.43, 2.1], ["O", 1.63, 0.13, -2.11], ["O", 1.63, -0.13, 2.11], ["O", 0.21, 2.83, -0.02], ["O", 0.21, -2.83, 0.02], ["O", 2.54, -1.27, 0.01], ["O", 2.54, 1.27, -0.01]]}, "notes": {"on all the methods": ["These values are for this defect alone, spread at random, with no clusters or precipitates. The higher concentrations may be far more than the crystal can dissolve.", "A charged defect comes with free carriers or with other defects that balance its charge, and their own scattering is left out, as is any heat that carriers conduct. For a shallow dopant, the free carriers can scatter more than the dopant does.", "The charge's pull on the ions is included only within the supercell. In 16 tests in r²SCAN, carrying it on to 11 Å by Coulomb's law typically raised the added resistivity by about 10% (from −4 to +21%), so it's probably a little low here, unless other charges screen that pull. The rates at the lowest frequencies typically rose by half, and at most nearly threefold, while some others fell. In 56 more tests it moved the lowest resonance by over 10% in about a tenth, and at most by a factor of two.", "Spin–orbit coupling is left out.", "In r²SCAN, the added resistivity at 1e20 per cm³ changes by 0.29% without the finest mesh of wavevectors, by relaxation times, and by 2.3% if the second neighbours' own force constants come from the strain alone.", "One of the pure crystal's shear moduli can be found from its long waves in two ways, which elasticity requires to agree. As speeds of sound, they differ by 7% in r²SCAN, probably from errors in the supercell's most distant force constants. ", "The pure crystal's own force constants and scattering rates were calculated once beforehand, in 304 core-hours, which the runs below leave out.", "VASP prints its BRMIX warning once in a charged cell's first, rough run, since that starts from neutral atoms' density. That one is harmless."]}, "run_times": ["r²SCAN relaxation in VASP, 4 runs (79 to 159 atoms): 464 to 1,147 s each on 16 vCPUs (AMD EPYC, Intel Xeon).", "r²SCAN force constants in VASP, 2 runs (79 to 159 atoms): 1,532 to 1,738 s each on 16 vCPUs (AMD EPYC, Intel Xeon).", "the change in the force constants, and the supercell's stability, 4 runs: 1 to 2 s each on 4 vCPUs (AMD EPYC).", "the T-matrix, and the Boltzmann equation in phono3py, 3 runs: 193 to 222 s each on 16 vCPUs (AMD EPYC).", "the scattering's phase shifts, for any resonances, 3 runs: 61 to 89 s each on 16 vCPUs (AMD EPYC, Intel Xeon).", "HSE06 relaxation in VASP (79 atoms): 675 s on 16 vCPUs (AMD EPYC).", "HSE06 force constants in VASP (79 atoms): 1,754 s on 16 vCPUs (Intel Xeon).", "PBEsol relaxation in VASP (79 atoms): 77 s on 16 vCPUs (AMD EPYC).", "PBEsol force constants in VASP (79 atoms): 312 s on 16 vCPUs (AMD EPYC)."]}